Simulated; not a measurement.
{"formula": "Ba2YV2F11", "space_group": "P3_2", "property": "effective masses", "method": {"name": "r²SCAN+U without spin–orbit coupling or phonons, as the bare bands' conductivity masses, averaged over each edge's carriers at 300 K", "program": "The DFT code and BoltzTraP2 26.3.1"}, "notes": ["A carrier's mass is the harmonic mean over directions.", "The distance to the next band is the least at one k-point, among the states within 0.1 eV of the edge.", "The masses are averaged over magnetic domains.", "A density-of-states mass is that of one band with both spins which would hold as many carriers.", "The moments are held in their order, which a real crystal may have lost at 300 K. Another order, even of nearly the same energy, can halve or double a heavy mass.", "Values are capped at 50 mₑ. A heavier mass is only rough, and the interpolation's noise can make it far too light.", "These masses can depend strongly on the U, and with the same U two codes differed by a quarter in one of our tests. Real carriers in such a crystal may hop as small polarons, which are left out.", "The remaining notes are on the crystal's structure and ground state.", "In our tests on five chlorides and bromides, the gap in r²SCAN with a U was up to 1.5 eV too narrow. We have tested no fluoride, whose gap may be several eV too narrow.", "r²SCAN+U can choose the wrong magnetic order, or give one to a crystal that really has none."], "caution": "Some of these results are doubtful; see the notes after them.", "values": {"electron_mass_mₑ": 0.73, "electron_masses_by_direction_mₑ": {"in the ab plane": 0.72, "along c": 0.75}, "electron_density_of_states_mass_mₑ": 0.58, "effective_density_of_conduction_states_at_300_K_per_cm3": 1.1e+19, "conduction_bottom_at": "Γ", "distance_to_the_next_conduction_band_of_its_spin_eV": 0.32, "distance_to_the_conduction_bottom_of_the_other_spin_eV": 0.02, "hole_mass_mₑ": "over 50", "hole_masses_by_direction_mₑ": {"in the ab plane": "over 50", "along c": "over 50"}, "hole_density_of_states_mass_mₑ": 25, "effective_density_of_valence_states_at_300_K_per_cm3": 3.1e+21, "valence_top_at": "L", "distance_to_the_next_valence_band_of_its_spin_eV": 0.02, "distance_to_the_valence_top_of_the_other_spin_eV": 0.0}, "structure": {"cell": {"a": 7.802, "c": 13.522}, "sites": [["Ba", "3a", 0.0085, 0.1254, 0], ["Ba", "3a", 0.5079, 0.224, 0.79], ["Y", "3a", 0.2258, 0.5594, 0.223], ["V", "3a", 0.0549, 0.4293, 0.7356], ["V", "3a", 0.3277, 0.2807, 0.5658], ["F", "3a", 0.0299, 0.4159, 0.1039], ["F", "3a", 0.0439, 0.1449, 0.5076], ["F", "3a", 0.0576, 0.4965, 0.5856], ["F", "3a", 0.0716, 0.79, 0.0371], ["F", "3a", 0.1121, 0.5102, 0.8875], ["F", "3a", 0.2362, -0.0204, 0.6122], ["F", "3a", 0.2839, 0.5991, 0.3951], ["F", "3a", 0.3249, 0.1723, 0.1117], ["F", "3a", 0.3591, 0.369, 0.9268], ["F", "3a", 0.4326, 0.3257, 0.4225], ["F", "3a", 0.6019, 0.3427, 0.6087]], "relaxed_in": "r²SCAN+U (U = 1 eV on V)", "starting_structure": "a calculated one from the Materials Project"}, "ground_state": {"method": "r²SCAN+U", "program": "dft", "energy_above_hull_meV_per_atom": 83, "magnetic_order": "ferrimagnetic"}, "notes_on_the_results": {"notes": ["The valence band comes within 0.02 eV of its top at Γ too.", "Holes, whose edge lies at L: 7800 mₑ in the ab plane and over 100000 along c, with a harmonic mean of 11000. Their band comes within 0.02 eV of that edge at Γ, where the gap counts as direct. Their density-of-states mass, that of one band with both spins which would hold as many carriers as all their valleys do, is 24.6 mₑ. At the edge's own wavevector, the next band of its spin lies 0.03 eV lower. Among the states within 0.1 eV of the edge, that vertical distance falls to about 0.02 eV. The other spin's edge lies at about the same level.", "The remaining notes are on the crystal's structure and ground state.", "The crystal's relaxation moved far from the starting structure.", "Its opposed V moments are equal, as in an antiferromagnet, and it counts as ferrimagnetic only because no symmetry relates their sites."], "on_the_method": {"known_error": "We have no test on magnets or on bands as narrow as its holes', whose masses depend strongly on the functional and the U, and whose real carriers often hop as small polarons."}}, "run_times": {"this_property": ["r²SCAN+U single point with band energies, 5 runs (48 atoms, 72 k-points, spin-polarised): from 3.3 min (bands at 38 k-points) to 17 min (bands at 320 k-points) on 16 vCPUs (Intel Xeon), summing to 52 min.", "BoltzTraP2, band interpolation and Boltzmann transport (48 atoms, 19 bands, 436 irreducible k-points): 7 s on 4 vCPUs (AMD EPYC).", "Together these used 14 vCPU-hours."]}}